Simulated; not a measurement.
{"formula": "Sc4AgAuGa2", "space_group": "R-3m", "property": "optical response and colour of a metal", "method": {"name": "r²SCAN", "program": "dft", "known_error": "In our tests on 21 metals, its reflectance near 633 nm missed the measured one by 4 percentage points in the median, but by 19 to 28 in copper, TiN and AuAl₂, and in an earlier test by 38 in VN."}, "notes": ["The spectrum is that of independent particles, without local fields or spin–orbit coupling. The free electrons' damping isn't calculated, but taken as 0.1 eV. The transitions between bands are smeared by 0.1 eV, and their lifetimes, which would smooth peaks and dips, are left out.", "A reflectance is a flat surface's at normal incidence, and the colour is that of its mirror reflection in daylight. They and ε are means over polarisations. The film is free-standing and has that mean ε, and the sunlight is AM1.5G. The sphere is far smaller than the wavelength, and a value for a range is a mean over photon energy.", "The lowest plasmon is taken as the first energy at which ε₁ rises through zero with an ε₂ under 2, or under 5 if that zero is sharp. The strongest peak of energy loss can lie far higher. Over 8 eV ε₁ often grazes zero, so the plasmon can be many eV wide, and another zero could have counted. Its energy hasn't been tested against measurement."], "structure": {"cell": {"a": 4.782, "c": 23.433}, "sites": [["Sc", "6c", 0, 0, 0.1266], ["Sc", "6c", 0, 0, 0.3769], ["Ag", "3a", 0, 0, 0], ["Au", "3b", 0, 0, 0.5], ["Ga", "6c", 0, 0, 0.2535]], "relaxed_in": "r²SCAN", "starting_structure": "a calculated one from the Alexandria database"}, "values": {"unscreened_plasma_energy_of_free_electrons_eV": 3.53, "polarisation_of_plasmon_and_onset": "none, as they are those of the mean ε", "lowest_plasmon_eV": 13.08, "interband_onset_eV": null, "reflectance_percent": {"450 nm": 43, "550 nm": 45, "633 nm": 44, "650 nm": 44}, "permittivity_at_633_nm": {"ε1": 3.6, "ε2": 14}, "interband_ε2": {"0.5 eV": 60, "0.75 eV": 19, "1 eV": 18, "1.25 eV": 17, "1.5 eV": 15, "2 eV": 14, "3 eV": 11, "5 eV": 8.0}, "colour_CIELAB": {"L*": 73, "a*": -1, "b*": 1, "C*": 2}, "sunlight_absorbed_by_an_opaque_piece_percent": 50, "daylight_through_a_10_nm_film_percent": 31, "width_of_hyperbolic_range_eV": 0.0, "absorption_of_a_small_sphere_in_water_um2_per_um3": {"400 to 700 nm": 17, "700 to 1350 nm": 8.0}, "mean_interband_ε2_from_800_to_2500_nm": 22}, "ground_state": {"method": "r²SCAN", "program": "dft", "energy_above_hull_meV_per_atom": 16, "magnetic_order": "none"}, "notes_on_the_results": {"notes": ["The mean ε₁ first rises through zero at 1.27 eV, but with an ε₂ of 17 that is too damped to count as a plasmon. The lowest zero that is sharp, or has little loss, is the plasmon at 13.08 eV.", "Up to 8 eV, the mean ε₂ of the transitions between bands has a local peak of 12 at 5.6 eV. It is already over 1 at 0.3 eV, the lowest energy that is looked at, so no onset is given. A clear window, in which it stays under 1 just above the plasmon, is looked for only where the plasmon lies under 5 eV.", "Between 0.5 and 5 eV, a small sphere of it in water absorbs with its most prominent peak at 4.88 eV, where its cross-section for each volume is 53 μm² per μm³ and ε is −0.05 + 8.2i for the polarisation that absorbs most. The sphere's plasmon needs ε₁ near −3.5 and a small ε₂.", "From 4.82 eV to 4.88 eV, ε₁ is negative for one polarisation and positive for another. But to count as hyperbolic it has to be larger in size than ε₂ in both, and no such range is 0.05 eV wide. Within that stretch it comes nearest at 4.85 eV, where ε is −0.19 + 8.5i across c and 0.20 + 8.2i along c."]}, "run_times": {"this_property": ["r²SCAN single point with independent-particle optics (8 atoms, 500 k-points, 121 bands, k·p interpolation between the k-points): 85 s on 4 vCPUs (AMD EPYC)."]}}